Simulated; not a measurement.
{"material": "amorphous SiO₂/largely crystalline HfO₂ with an oxide layer of V", "family": "dipole layers between amorphous silica and largely crystalline hafnia", "design": {"dopant": "V", "codopant": null, "share": 50}, "added_cations_1e14_per_cm2": {"V": 7.26}, "method": "Learned potentials made this structure. NEP89 quenched the two films, and PET-MAD relaxed them, and then, with every mass set to 25 u, melted the middle of the stack at 5000 K, held it at 3200 K for 4.5 ps, cooled it to 1400 K in 9 ps and then to 100 K, and relaxed it. r²SCAN at 500 eV (PAW, Γ point, dipole correction) then relaxed it for up to 12 steps, towards 0.12 eV/Å. Atoms tagged 0 stayed where the potentials put them, and those tagged 2 moved as one body. The undoped stacks' and crystalline oxides' values were calculated beforehand in the DFT code, with the same PAW files. A threshold shift is the vacuum step of a blank, which is the same stack with a layer of HfO₂, less this stack's.", "check_against_measurements": "This method missed its check: for six elements, differences between mean shifts were 0.32 V off, where 0.25 was allowed and predicting no change gives 0.44. That supports a large change's direction, and not its size. The other quantities are unchecked. No measured shift was compared for V.", "limits": "There is no silicon channel, gate metal or fixed charge, and the layer was put at the interface by hand. The potentials have no explicit long-range electrostatics. PET-MAD's energies favour large dipoles more than r²SCAN's do, so it probably exaggerates differences between layers. The slab's free faces can set its gap. The melt's height is fixed by an assumed volume for each oxide, which the added thickness mostly repeats.", "note": "This is one small glass. Its step scatters from glass to glass by 0.6 to 1.2 V, depending on the layer, so only the mean of many is a prediction. A state's shares are as the DFT code divides it among the atoms, and another division would give other shares.", "zero_of_the_shifts": "The blank only adds HfO₂ to HfO₂, which should shift nothing, yet its vacuum step lies 0.26 ± 0.05 V from that of the stack with no layer, for an unknown cause. So the zero of these shifts is unsure by about that much, and those from the blank were mostly more negative than the measured ones.", "threshold_shift_of_all_cells_V": {"mean": -0.254, "standard_error": 0.067, "cells": 125, "mean_from_the_stack_with_no_layer": 0.003}, "r2SCAN": {"vacuum_step_hafnia_less_silica_eV": -0.953, "slab_gap_eV": 2.225, "highest_filled_state_shares": {"O": 0.94, "Si": 0.0, "Hf": 0.06, "V": 0.0}, "lowest_empty_state_shares": {"O": 0.27, "Si": 0.01, "Hf": 0.01, "V": 0.7}, "threshold_shift_V": -0.824, "largest_force_left_eV_per_angstrom": 0.079, "dopants": {"V": {"effective_coordination_number": 3.79, "oxygen_bond_angstrom": 1.71, "share_of_its_oxygens_on_Si": 0.24, "share_of_its_oxygens_on_Hf": 0.55}}, "Si_O_Si_bridges": 42, "oxygens_on_one_Si": 12, "O_O_bonds": 0}, "structure_from_the_learned_potentials": {"cell_angstrom": [10.5, 10.5, 31.0], "elements": "O O Si O Si Si Si O O O O Si O O O O O O O Si O Si O Si O Si Si O O Si O Si O O O O O Si O O Si O Si Si O O Si O O O O Si Si O O O Si O Si O O O O O O O O Si O Si Si O O O O O Hf O O Hf Hf Hf O O Hf O O O O O Hf O O Hf Hf Hf Hf O O O O O Hf O Hf O O O Hf O O O O O O O Hf Hf Hf Hf Hf O Hf Hf O O O O O O Hf O O Hf O O O Hf O O Hf O O O O V O O V O O O O O O O O O V O O V V V V O O V O O O O", "tags": "1010111001001001011010101001001001000011101110100000010011100111011000101121211111112112222112121211112112212112222211111121211111112111122111111111111111111111111111111111", "positions_angstrom": [[3.379, 1.301, 10.344], [4.858, 1.587, 7.953], [5.078, 7.002, 9.767], [4.294, 5.002, 7.031], [0.127, 0.664, 13.312], [2.684, 1.822, 11.731], [3.237, 6.292, 12.051], [9.667, 4.363, 6.435], [8.791, 8.791, 8.579], [1.358, 1.074, 12.321], [9.619, 6.216, 8.099], [8.195, 3.984, 7.056], [3.387, 5.227, 13.299], [8.882, 0.385, 5.484], [7.023, 5.058, 6.7], [10.266, 4.186, 10.72], [2.601, 3.229, 6.22], [3.857, 1.803, 12.874], [5.286, 2.471, 15.4], [2.325, 1.642, 6.32], [1.824, 5.893, 11.34], [7.65, 1.052, 6.33], [3.342, 7.782, 12.699], [9.894, 7.629, 8.835], [5.542, 9.287, 12.59], [5.708, 5.776, 7.288], [1.197, 8.036, 6.559], [9.07, 6.391, 12.964], [0.794, 8.129, 8.157], [0.125, 5.529, 7.005], [5.818, 8.393, 10.144], [8.999, 10.402, 8.584], [2.305, 1.253, 7.923], [6.135, 4.412, 20.422], [0.942, 1.291, 5.578], [7.701, 0.554, 7.882], [5.988, 5.991, 8.876], [3.509, 1.893, 8.83], [7.064, 0.167, 11.092], [7.788, 8.126, 11.675], [1.982, 0.72, 18.336], [0.524, 9.231, 5.707], [6.579, 9.142, 11.36], [4.774, 8.146, 13.419], [0.874, 4.46, 13.288], [8.339, 3.732, 8.653], [1.081, 4.462, 11.634], [3.242, 3.494, 8.84], [4.696, 9.592, 7.396], [5.389, 7.23, 6.626], [7.774, 2.646, 6.277], [4.857, 0.524, 6.695], [4.173, 8.086, 7.304], [8.032, 5.449, 10.757], [3.883, 7.493, 8.798], [3.593, 0.827, 5.711], [8.679, 4.032, 10.244], [4.636, 8.62, 14.967], [8.687, 6.804, 11.445], [1.544, 5.079, 7.665], [6.196, 0.616, 5.796], [9.21, 0.795, 12.543], [2.596, 2.944, 15.034], [9.882, 7.301, 10.435], [0.556, 6.672, 5.938], [9.347, 0.561, 9.998], [2.18, 3.313, 11.382], [10.387, 0.167, 6.064], [2.803, 8.039, 6.443], [2.924, 4.26, 7.435], [8.396, 1.099, 11.185], [10.269, 0.291, 7.674], [5.044, 2.752, 22.302], [8.51, 0.966, 22.776], [6.077, 4.492, 23.692], [6.0, 1.098, 18.946], [1.802, 6.238, 24.669], [5.055, 6.27, 22.053], [3.506, 0.02, 18.202], [5.689, 6.253, 19.707], [5.545, 6.728, 15.715], [3.616, 9.18, 16.62], [10.278, 3.458, 16.631], [8.403, 8.05, 22.681], [9.488, 0.989, 24.447], [7.403, 2.39, 21.087], [8.132, 8.464, 18.504], [6.076, 0.991, 23.699], [8.274, 2.739, 24.794], [3.132, 7.99, 24.63], [6.965, 6.244, 23.074], [0.73, 0.936, 21.391], [5.037, 9.736, 22.23], [1.803, 9.735, 24.672], [4.002, 7.964, 22.751], [6.966, 2.74, 23.074], [4.964, 2.806, 19.997], [8.272, 6.234, 24.789], [7.581, 6.298, 21.029], [9.769, 9.472, 20.771], [1.467, 5.342, 18.485], [0.951, 4.778, 21.166], [9.489, 4.49, 24.434], [9.057, 3.935, 14.265], [6.159, 3.968, 16.771], [3.128, 0.987, 24.62], [0.051, 2.732, 23.731], [6.183, 5.853, 17.773], [6.966, 9.741, 23.077], [8.438, 4.416, 22.601], [2.704, 6.276, 22.844], [8.271, 9.735, 24.8], [0.05, 6.237, 23.733], [0.05, 9.735, 23.742], [6.075, 7.991, 23.701], [0.763, 4.485, 25.507], [3.989, 4.556, 22.71], [4.124, 0.996, 22.842], [4.838, 9.807, 19.905], [8.266, 4.224, 20.508], [1.471, 2.798, 20.893], [0.823, 7.43, 20.518], [9.488, 7.99, 24.443], [8.188, 8.264, 20.537], [3.13, 4.491, 24.619], [9.869, 2.891, 20.469], [4.042, 1.039, 20.729], [2.516, 9.701, 22.773], [6.054, 8.164, 20.204], [3.845, 7.192, 16.902], [3.309, 5.358, 17.658], [7.357, 10.053, 21.062], [0.762, 0.99, 25.516], [9.168, 0.968, 20.876], [9.476, 5.585, 19.512], [3.82, 6.166, 19.364], [4.553, 3.633, 18.146], [1.801, 2.736, 24.667], [0.761, 7.984, 25.514], [7.33, 3.289, 18.457], [1.323, 9.404, 20.956], [9.644, 9.558, 16.427], [7.263, 0.221, 16.774], [2.523, 2.664, 22.776], [2.011, 2.142, 19.078], [7.186, 9.044, 17.221], [1.248, 10.05, 19.14], [4.463, 6.172, 11.004], [2.235, 4.556, 14.432], [3.556, 0.393, 15.332], [7.774, 2.518, 16.238], [4.541, 4.953, 15.931], [3.4, 3.833, 20.773], [8.11, 2.694, 11.01], [1.301, 0.806, 16.864], [5.522, 9.044, 17.805], [9.63, 6.241, 15.603], [5.618, 6.801, 13.688], [9.383, 2.781, 15.531], [3.342, 8.703, 20.632], [10.394, 1.524, 14.703], [7.43, 1.532, 18.037], [3.935, 1.856, 14.66], [8.659, 5.639, 14.538], [0.628, 5.847, 19.896], [7.09, 5.275, 15.371], [1.93, 5.468, 15.731], [0.557, 9.987, 15.847], [7.193, 7.996, 15.919], [1.701, 8.772, 16.282], [0.507, 9.77, 14.023], [8.754, 0.97, 18.824]]}, "structure_after_r2SCAN": {"cell_angstrom": [10.5, 10.5, 31.0], "elements": "O O Si O Si Si Si O O O O Si O O O O O O O Si O Si O Si O Si Si O O Si O Si O O O O O Si O O Si O Si Si O O Si O O O O Si Si O O O Si O Si O O O O O O O O Si O Si Si O O O O O Hf O O Hf Hf Hf O O Hf O O O O O Hf O O Hf Hf Hf Hf O O O O O Hf O Hf O O O Hf O O O O O O O Hf Hf Hf Hf Hf O Hf Hf O O O O O O Hf O O Hf O O O Hf O O Hf O O O O V O O V O O O O O O O O O V O O V V V V O O V O O O O", "tags": "1010111001001001011010101001001001000011101110100000010011100111011000101121211111112112222112121211112112212112222211111121211111112111122111111111111111111111111111111111", "positions_angstrom": [[3.374, 1.271, 10.324], [4.858, 1.587, 7.953], [5.072, 6.988, 9.764], [4.294, 5.002, 7.031], [0.115, 0.619, 13.266], [2.67, 1.784, 11.704], [3.225, 6.274, 12.0], [9.667, 4.363, 6.435], [8.791, 8.791, 8.579], [1.346, 1.023, 12.276], [9.619, 6.216, 8.099], [8.195, 3.984, 7.056], [3.362, 5.23, 13.26], [8.882, 0.385, 5.484], [7.023, 5.058, 6.7], [10.273, 4.155, 10.682], [2.601, 3.229, 6.22], [3.842, 1.75, 12.842], [5.248, 2.38, 15.348], [2.325, 1.642, 6.32], [1.817, 5.866, 11.283], [7.65, 1.052, 6.33], [3.345, 7.78, 12.606], [9.894, 7.629, 8.835], [5.559, 9.282, 12.587], [5.708, 5.776, 7.288], [1.197, 8.036, 6.559], [9.09, 6.361, 12.96], [0.794, 8.129, 8.157], [0.125, 5.529, 7.005], [5.813, 8.368, 10.156], [8.999, 10.402, 8.584], [2.305, 1.253, 7.923], [6.042, 4.321, 20.346], [0.942, 1.291, 5.578], [7.701, 0.554, 7.882], [5.988, 5.991, 8.876], [3.509, 1.893, 8.83], [7.068, 0.146, 11.057], [7.799, 8.114, 11.671], [1.904, 0.619, 18.264], [0.524, 9.231, 5.707], [6.588, 9.125, 11.355], [4.766, 8.121, 13.363], [0.865, 4.443, 13.242], [8.339, 3.732, 8.653], [1.082, 4.437, 11.596], [3.242, 3.494, 8.84], [4.696, 9.592, 7.396], [5.389, 7.23, 6.626], [7.774, 2.646, 6.277], [4.857, 0.524, 6.695], [4.173, 8.086, 7.304], [8.046, 5.441, 10.756], [3.883, 7.493, 8.798], [3.593, 0.827, 5.711], [8.677, 4.023, 10.24], [4.576, 8.554, 14.909], [8.702, 6.793, 11.448], [1.544, 5.079, 7.665], [6.196, 0.616, 5.796], [9.191, 0.78, 12.522], [2.57, 2.893, 14.979], [9.891, 7.298, 10.433], [0.556, 6.672, 5.938], [9.356, 0.568, 9.989], [2.177, 3.278, 11.367], [10.387, 0.167, 6.064], [2.803, 8.039, 6.443], [2.924, 4.26, 7.435], [8.387, 1.093, 11.166], [10.269, 0.291, 7.674], [4.93, 2.657, 22.216], [8.378, 0.873, 22.691], [5.954, 4.396, 23.601], [5.903, 0.999, 18.856], [1.679, 6.143, 24.578], [4.944, 6.177, 21.949], [3.422, -0.088, 18.139], [5.601, 6.156, 19.644], [5.494, 6.65, 15.648], [3.548, 9.081, 16.562], [10.233, 3.37, 16.606], [8.276, 7.96, 22.594], [9.364, 0.894, 24.356], [7.279, 2.286, 20.996], [8.074, 8.38, 18.423], [5.952, 0.896, 23.608], [8.15, 2.644, 24.703], [3.009, 7.894, 24.54], [6.842, 6.149, 22.983], [0.642, 0.838, 21.3], [4.92, 9.638, 22.142], [1.68, 9.64, 24.582], [3.881, 7.866, 22.668], [6.843, 2.645, 22.984], [4.891, 2.707, 19.918], [8.148, 6.138, 24.698], [7.499, 6.2, 20.94], [9.65, 9.396, 20.713], [1.381, 5.295, 18.329], [0.86, 4.696, 20.994], [9.366, 4.394, 24.343], [9.04, 3.875, 14.228], [6.101, 3.882, 16.697], [3.005, 0.892, 24.529], [-0.072, 2.636, 23.64], [6.092, 5.771, 17.694], [6.843, 9.646, 22.986], [8.316, 4.315, 22.517], [2.584, 6.18, 22.756], [8.148, 9.64, 24.709], [-0.073, 6.142, 23.642], [-0.074, 9.64, 23.651], [5.952, 7.896, 23.61], [0.64, 4.389, 25.416], [3.87, 4.458, 22.621], [4.005, 0.903, 22.756], [4.753, 9.716, 19.848], [8.171, 4.13, 20.418], [1.373, 2.7, 20.803], [0.653, 7.342, 20.366], [9.365, 7.894, 24.352], [8.091, 8.171, 20.455], [3.007, 4.396, 24.528], [9.758, 2.789, 20.416], [3.937, 0.948, 20.649], [2.4, 9.59, 22.687], [5.97, 8.065, 20.119], [3.787, 7.104, 16.819], [3.249, 5.276, 17.588], [7.236, 9.963, 20.971], [0.639, 0.894, 25.425], [9.055, 0.878, 20.801], [9.361, 5.429, 19.346], [3.737, 6.082, 19.281], [4.484, 3.546, 18.061], [1.678, 2.641, 24.576], [0.638, 7.889, 25.423], [7.237, 3.185, 18.389], [1.203, 9.302, 20.863], [9.571, 9.515, 16.353], [7.177, 0.148, 16.681], [2.41, 2.582, 22.688], [1.922, 2.045, 18.996], [7.142, 8.962, 17.135], [1.142, 9.961, 19.056], [4.455, 6.119, 10.968], [2.225, 4.516, 14.384], [3.482, 0.311, 15.277], [7.744, 2.437, 16.176], [4.485, 4.872, 15.834], [3.311, 3.732, 20.676], [8.098, 2.686, 10.999], [1.239, 0.72, 16.784], [5.48, 8.938, 17.708], [9.575, 6.111, 15.62], [5.608, 6.77, 13.612], [9.353, 2.704, 15.486], [3.237, 8.618, 20.531], [10.4, 1.475, 14.655], [7.346, 1.43, 17.955], [3.885, 1.777, 14.623], [8.619, 5.57, 14.508], [0.504, 5.757, 19.73], [7.039, 5.185, 15.3], [1.864, 5.437, 15.651], [0.502, 9.903, 15.777], [7.159, 7.902, 15.839], [1.634, 8.682, 16.221], [0.448, 9.7, 13.951], [8.669, 0.865, 18.745]]}, "run_times": ["melt and quench of 2 cells with the learned potential PET-MAD, 64 runs (172 atoms): 2,081 to 5,936 s each on 4 vCPUs (AMD EPYC, Intel Xeon).", "r²SCAN relaxation, 128 runs (172 atoms): 104 to 733 s each on 16 vCPUs (AMD EPYC, Intel Xeon).", "HSE06 single point, 4 runs (172 atoms): 557 to 805 s each on 16 vCPUs (AMD EPYC)."]}